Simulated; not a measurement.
{"formula": "Ba8Ag2P", "space_group": "C2/m", "property": "plasma frequency and Fermi velocity", "method": {"name": "r²SCAN", "program": "The DFT code and BoltzTraP2 26.3.1", "known_error": "In our tests on 28 metals, its plasma frequencies missed the measured ones by 13% in the median and were mostly too high, most of all in the magnets Fe and FeSn, at 1.7 and 2.6 times the measured."}, "notes": ["BoltzTraP2 interpolated the bands from 295 irreducible k-points. The sums over the Fermi surface are at 300 K, without spin–orbit coupling. The plasma frequency is Drude's, unscreened. All electrons are taken to have one mean free path λ, which isn't calculated. Correlations that make electrons heavier are left out.", "These are the figures of the magnetic order that is given, and can change much with that order.", "The remaining notes are on the crystal's structure and ground state.", "r²SCAN can give a metal moments that are too large, or that the real one lacks, and can choose the wrong order."], "structure": {"cell": {"a": 21.832, "b": 4.458, "c": 11.767, "beta": 93.14}, "sites": [["Ba", "4i", 0.0976, 0, 0.5437], ["Ba", "4i", 0.1448, 0, 0.9681], ["Ba", "4i", 0.2709, 0, 0.6923], ["Ba", "4i", 0.4842, 0, 0.8115], ["Ag", "4i", 0.3468, 0, 0.2553], ["P", "2a", 0, 0, 0]], "relaxed_in": "r²SCAN", "starting_structure": "a calculated one from the Alexandria database"}, "values": {"plasma_frequency_eV": 1.09, "rms_fermi_velocity_1e5_m_per_s": 1.76, "resistivity_times_mean_free_path_1e-16_ohm_m2": 80.8, "lowest_plasma_frequency_eV": 0.83, "highest_plasma_frequency_eV": 1.46, "resistivity_times_mean_free_path_along_best_axis_1e-16_ohm_m2": 46.9, "resistivity_times_mean_free_path_along_worst_axis_1e-16_ohm_m2": 136}, "ground_state": {"method": "r²SCAN", "program": "dft", "energy_above_hull_meV_per_atom": 26, "magnetic_order": "antiferromagnetic"}, "notes_on_the_results": {"notes": ["The plasma frequency is 1.46 eV along b, 0.88 at 6° from [10−1] and 0.83 at 22° from the normal to the ab plane, with a root mean square of 1.09. On their own k-mesh, these sums have 0.76 states per eV and atom at the Fermi level.", "The resistivity times λ is 46.9 × 10⁻¹⁶ Ω m² along b, 118 at 17° from c and 136 at 17° from the normal to the bc plane, with a harmonic mean of 80.8."]}, "run_times": {"this_property": ["r²SCAN single point with band energies, 5 runs (11 atoms, 150 k-points, spin-polarised): from 92 s (bands at 48 k-points) to 3.8 min (bands at 320 k-points) on 16 vCPUs (AMD EPYC), summing to 13 min.", "BoltzTraP2, band interpolation and Boltzmann transport, 3 runs (11 atoms, 18 bands): from 3 s (295 irreducible k-points) to 4 s (104 irreducible k-points) on 4 vCPUs, summing to 11 s.", "Together these used 3.5 vCPU-hours."]}}